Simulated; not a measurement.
{"subject": "A step of wet etching: the Si–Si bond of SiH(SiH₃)(OH)–SiH₃, attacked in water by F⁻, with 3 further water molecules", "context": "The cluster is a free molecule that stands for one site of silicon, with no lattice to hold it. The etchant is met in ammonium fluoride and buffered HF. Clusters and etchants are crossed systematically, so this needn't be a workable etch, and one step's rate isn't a film's etch rate.", "cluster_smiles": "O[SiH:1]([SiH3])[SiH3:2]", "etchant_smiles": "[F-:3]", "numbered_atoms": "1 is the centre, 2 leaves it, and 3 or an atom like it attacks. Protons on N, O, S and halogens are free to move, so the names are of the starting forms.", "total_charge": -1, "method": {"search": "A learned potential (OrbMol-v2), with a correction for the solvent that we fitted to DFT, searched at random for the complexes, intermediates and saddles, with protons passing directly or by way of the other molecules. It kept only paths on which the named etchant breaks the named bond, though a water may bind the centre too, and which leave the cluster's other bonds whole. So an attack by another of the molecules, on another bond or on a capping group may be faster. Most of that search ran on a quicker network that we taught to copy the potential, which then refined the lowest. All structures are closed shells, so no path by way of radicals, or of the solid's own electrons and holes, was searched.", "structures_and_vibrations": "B3LYP-D4 in PySCF, in a C-PCM continuum of water with SMD's radii (but at least 2 Å for metals), then converged the lowest candidates, followed each saddle downhill to both its ends by relaxations in short steps, and gave the vibrations, by differences of its forces. Its basis is def2-SVP on H to F, and def2-TZVP on heavier atoms without the main groups' f functions, with diffuse functions on N, chalcogens and halogens. Every structure, vibration and energy here is from DFT or beyond. ", "energies": "Final energies are single points by PySCF, in the def2-TZVPD basis with density fitting, in SMD's continuum of water at 25 °C, with SMD18's radii for Br and I and at least 2 Å for each metal. Elements past Kr have def2's scalar-relativistic core potentials, and there is no other relativity, no spin–orbit coupling and no counterpoise correction. The second continuum is C-PCM, with 1.2 times the van der Waals radii (1.32 Å for H, and at least 2.4 Å for metals) and no surface tensions. The values in a vacuum are on the same structures. There most ions with two or more negative charges don't bind their last electrons, which only the basis holds in. CCSD(T) is a composite estimate of its basis limit in a vacuum, with ωB97M-V's solvation energy added: Hartree–Fock in quadruple zeta, MP2's correlation extrapolated from triple and quadruple zeta (both by PySCF), and Psi4's DLPNO-CCSD(T) less its local MP2 in triple zeta, with its normal cut-offs, but for a tight one on pairs and looser ones on triples. The bases are jun-cc-pV(n+d)Z for H, B to F and Al to Cl, cc-pwCVnZ for the d block, and aug-cc-pwCVnZ less its highest diffuse shell for the heavier p block, with core potentials from Cu on. The d block's outer cores and the heavier p block's d shells are correlated, and other cores are frozen. On 14 small reactions of ours, the local approximation was 0.014 eV (0.6% of their mean size) from canonical CCSD(T) on average, and at most 0.04 eV (3%), and bound every complex a little too weakly.", "charges_and_bond_orders": "Charges, Wiberg's bond orders (both in intrinsic atomic orbitals) and frontier levels are ωB97M-V's in SMD. Atoms are numbered by their lines in that point's own structure, and angles are in degrees.", "free_energies": "A free energy adds to each method's energy the zero-point and thermal terms of a rigid rotor and harmonic oscillator, with Grimme's free-rotor entropy for soft modes, at 1 mol/L. Each state is the lowest arrangement that was found for it, with no symmetry number or entropy of conformers, so values are for one bond. Changes of conformer and of hydrogen bonds, the moves of protons away from an intermediate's centre or within the reactants' and products' complexes, and a metal's uptake of water are all taken to be fast.", "barriers_and_rates": "The barrier is the largest rise in free energy along the path, from the separate reactants, their complex, or any intermediate that is reached before that rise's top. B3LYP-D4, with estimated thermal terms, judges which minima off the path are so reached. But where such a minimum seemed deep enough to raise the barrier, and its way in lay within about 30 kJ/mol of that top, ωB97M-V at 25 °C settles it for all methods. Every method's barrier is along the path that is lowest by ωB97M-V, which needn't be its own lowest. Rates are Eyring's, with no tunnelling or recrossing. The continuum is that of pure water at 25 °C at every temperature, which is a rough stand-in for a hot or concentrated bath, and its own entropy is counted in the energy. Bringing molecules together costs a gas's entropy here, so a barrier from the separate reactants probably grows too fast with temperature, by roughly 15 kJ/mol in 100 K, and these rates give no reliable activation energy."}, "known_errors": "These calculations missed their check against measurements, in every method. On 31 measured rates of molecules in water, ωB97M-V's barriers are 13 kJ/mol (17%) off on average, which is over a hundredfold in rate. It orders 49 of 53 clearly different pairs of molecules' rates rightly, but its differences are about as far off as the measured ones are large. Against 19 etch rates of Si, Ge and their compounds, each taken as one site's barrier, it's 27 kJ/mol (30%) off, and orders only 16 of 21 clear pairs rightly, so it doesn't predict selectivities. Its 22 activation energies are 30 kJ/mol (51%) too low on average. No molecule tested an oxidation, fluoride's attack on Si, or any bond of Si or Ge but Si–O, and nothing tested HfO₂, ZrO₂, a low-k film or any III–V compound but AlN. For Si–Si and Si–H bonds, ωB97M-V's barriers are 4 kJ/mol (5%) off on average against five etch rates of silicon, in baths with no oxidant. In our own tests, three new searches in place of the one, with an earlier and less thorough way of following them up, moved 102 barriers by 4 kJ/mol (6%) on average, 13 of them by over 10, and by at most 26. Converging and vibrating the structures again in a triple-zeta basis on every atom moved 21 smaller cases' barriers by 1.2 kJ/mol (1.4%) on average, and by at most 4. The forces leave out the grid's response. Adding it, on a finer grid, moved 34 structures' free energies by 0.3 kJ/mol on average (0.4% of a typical barrier), and by at most 3.", "separate_reactants": {"about": "The zero of every level is the cluster alone at 1 mol/L, and the etchant together with its waters at 1 mol/L, each in the continuum.", "cluster": {"centre": "Si2", "centre's_charge": 0.7, "centre's_neighbours": [{"atoms": "Si2–Si4", "group": "SiH₃, which leaves", "length_ang": 2.355, "bond_order": 0.96, "charge": 0.35}, {"atoms": "Si2–O1", "group": "OH", "length_ang": 1.676, "bond_order": 0.74, "charge": -0.91, "hydrogen_bonds_accepted": 0, "angle_from_the_leaving_atom": 112}, {"atoms": "Si2–Si3", "group": "SiH₃", "length_ang": 2.355, "bond_order": 0.96, "charge": 0.35, "angle_from_the_leaving_atom": 110}, {"atoms": "Si2–H6", "group": "H", "length_ang": 1.486, "bond_order": 0.93, "charge": -0.14, "angle_from_the_leaving_atom": 109}], "highest_filled_eV": -9.28, "lowest_empty_eV": 0.769}, "etchant_with_its_waters": {"molecules": "F⁻ + 3 H₂O", "highest_filled_eV": -11.043, "imaginary_modes_counted_as_real_per_cm": ["44i"]}}, "mechanism": "associative: the centre takes a new group, and the bond breaks afterwards", "lowest_path_found": [{"point": "the reactants' complex", "molecules": "Si₃H₈O + F⁻ + 3 H₂O", "free_energy_at_25_C_kJ_per_mol": {"ωB97M-V": 21.8, "PBE0-D3(BJ)": 18.5, "r²SCAN-D4": 15.6, "LC-ωPBE-D3(BJ)": 24.0, "CCSD(T)": 23.7, "ωB97M-V in C-PCM": 21.7}, "energy_without_thermal_terms_by_ωB97M-V_kJ_per_mol": -45.6, "centre": "Si2", "centre's_charge": 0.69, "centre's_neighbours": [{"atoms": "Si2–Si4", "group": "SiH₃, which leaves", "length_ang": 2.357, "bond_order": 0.95, "charge": 0.33}, {"atoms": "Si2–O1", "group": "OH", "length_ang": 1.66, "bond_order": 0.77, "charge": -0.92, "hydrogen_bonds_accepted": 1, "angle_from_the_leaving_atom": 112}, {"atoms": "Si2–Si3", "group": "SiH₃", "length_ang": 2.356, "bond_order": 0.96, "charge": 0.35, "angle_from_the_leaving_atom": 110}, {"atoms": "Si2–H10", "group": "H", "length_ang": 1.489, "bond_order": 0.92, "charge": -0.14, "angle_from_the_leaving_atom": 108}]}, {"point": "saddle 1", "what": "Between the two ends of its descents, Si2–F5 forms.", "unstable_mode_per_cm": "86i", "that_mode_mostly_changes": ["Si2–F5"], "free_energy_at_25_C_kJ_per_mol": {"ωB97M-V": 41.6, "PBE0-D3(BJ)": 48.5, "r²SCAN-D4": 41.9, "LC-ωPBE-D3(BJ)": 51.4, "CCSD(T)": 50.1, "ωB97M-V in C-PCM": 36.9}, "energy_without_thermal_terms_by_ωB97M-V_kJ_per_mol": -29.9, "centre": "Si2", "centre's_charge": 0.76, "centre's_neighbours": [{"atoms": "Si2–Si4", "group": "SiH₃, which leaves", "length_ang": 2.349, "bond_order": 0.94, "charge": 0.34}, {"atoms": "Si2–O1", "group": "OH", "length_ang": 1.701, "bond_order": 0.69, "charge": -0.87, "hydrogen_bonds_accepted": 1, "angle_from_the_leaving_atom": 120}, {"atoms": "Si2–Si3", "group": "SiH₃", "length_ang": 2.347, "bond_order": 0.95, "charge": 0.35, "angle_from_the_leaving_atom": 115}, {"atoms": "Si2–F5", "group": "F", "length_ang": 2.118, "bond_order": 0.2, "charge": -0.69, "hydrogen_bonds_accepted": 1, "angle_from_the_leaving_atom": 81}, {"atoms": "Si2–H10", "group": "H", "length_ang": 1.52, "bond_order": 0.83, "charge": -0.24, "angle_from_the_leaving_atom": 101}]}, {"point": "intermediate 1", "what": "an adduct", "molecules": "Si₃H₈OF⁻ + 3 H₂O", "free_energy_at_25_C_kJ_per_mol": {"ωB97M-V": 31.5, "PBE0-D3(BJ)": 40.5, "r²SCAN-D4": 34.8, "LC-ωPBE-D3(BJ)": 40.8, "CCSD(T)": 40.2, "ωB97M-V in C-PCM": 26.0}, "energy_without_thermal_terms_by_ωB97M-V_kJ_per_mol": -39.6, "centre": "Si2", "centre's_charge": 0.74, "centre's_neighbours": [{"atoms": "Si2–Si4", "group": "SiH₃, which leaves", "length_ang": 2.355, "bond_order": 0.94, "charge": 0.32}, {"atoms": "Si2–O1", "group": "OH", "length_ang": 1.797, "bond_order": 0.53, "charge": -0.92, "hydrogen_bonds_accepted": 1, "angle_from_the_leaving_atom": 98}, {"atoms": "Si2–Si3", "group": "SiH₃", "length_ang": 2.351, "bond_order": 0.95, "charge": 0.34, "angle_from_the_leaving_atom": 116}, {"atoms": "Si2–F5", "group": "F", "length_ang": 1.935, "bond_order": 0.31, "charge": -0.67, "hydrogen_bonds_accepted": 1, "angle_from_the_leaving_atom": 83}, {"atoms": "Si2–H10", "group": "H", "length_ang": 1.484, "bond_order": 0.9, "charge": -0.17, "angle_from_the_leaving_atom": 122}]}, {"point": "held point 1", "what": "No lower saddle was found for this part, in which Si2–Si4 breaks. In its place this is the structure relaxed with Si2–Si4 held apart, from which DFT falls to the bonded side when it's let go.", "force_left_on_that_bond_eV_per_ang": 0.06, "free_energy_at_25_C_kJ_per_mol": {"ωB97M-V": 54.7, "PBE0-D3(BJ)": 62.7, "r²SCAN-D4": 56.3, "LC-ωPBE-D3(BJ)": 80.7, "CCSD(T)": 63.8, "ωB97M-V in C-PCM": 46.5}, "energy_without_thermal_terms_by_ωB97M-V_kJ_per_mol": -13.5, "centre": "Si2", "centre's_charge": 1.27, "centre's_neighbours": [{"atoms": "Si2–Si4", "group": "SiH₃, which leaves", "length_ang": 3.818, "bond_order": 0.06, "charge": -0.29}, {"atoms": "Si2–O1", "group": "OH", "length_ang": 1.644, "bond_order": 0.76, "charge": -0.92, "hydrogen_bonds_accepted": 1, "angle_from_the_leaving_atom": 94}, {"atoms": "Si2–Si3", "group": "SiH₃", "length_ang": 2.354, "bond_order": 0.93, "charge": 0.3, "angle_from_the_leaving_atom": 68}, {"atoms": "Si2–F5", "group": "F", "length_ang": 1.64, "bond_order": 0.59, "charge": -0.6, "hydrogen_bonds_accepted": 0, "angle_from_the_leaving_atom": 164}, {"atoms": "Si2–H10", "group": "H", "length_ang": 1.48, "bond_order": 0.87, "charge": -0.19, "angle_from_the_leaving_atom": 68}]}, {"point": "intermediate 2", "what": "an intermediate with the bond broken and a new group on the centre", "molecules": "Si₂H₅OF + SiH₃⁻ + 3 H₂O", "free_energy_at_25_C_kJ_per_mol": {"ωB97M-V": 46.4, "PBE0-D3(BJ)": 53.3, "r²SCAN-D4": 46.0, "LC-ωPBE-D3(BJ)": 71.0, "CCSD(T)": 52.8, "ωB97M-V in C-PCM": 40.1}, "energy_without_thermal_terms_by_ωB97M-V_kJ_per_mol": -12.5, "centre": "Si2", "centre's_charge": 1.26, "centre's_neighbours": [{"atoms": "Si2–Si4", "group": "SiH₃, which leaves", "length_ang": 4.109, "bond_order": 0, "charge": -0.2}, {"atoms": "Si2–O1", "group": "OH", "length_ang": 1.633, "bond_order": 0.82, "charge": -0.91, "hydrogen_bonds_accepted": 1, "angle_from_the_leaving_atom": 45}, {"atoms": "Si2–Si3", "group": "SiH₃", "length_ang": 2.351, "bond_order": 0.94, "charge": 0.32, "angle_from_the_leaving_atom": 70}, {"atoms": "Si2–F5", "group": "F", "length_ang": 1.648, "bond_order": 0.58, "charge": -0.59, "hydrogen_bonds_accepted": 1, "angle_from_the_leaving_atom": 110}, {"atoms": "Si2–H10", "group": "H", "length_ang": 1.48, "bond_order": 0.89, "charge": -0.18, "angle_from_the_leaving_atom": 143}]}, {"point": "saddle 2", "what": "Between the two ends of its descents, H9 moves from O1 to Si4.", "unstable_mode_per_cm": "829i", "that_mode_mostly_changes": ["Si4–H9", "O1–H9"], "free_energy_at_25_C_kJ_per_mol": {"ωB97M-V": 45.5, "PBE0-D3(BJ)": 51.0, "r²SCAN-D4": 39.7, "LC-ωPBE-D3(BJ)": 65.9, "CCSD(T)": 54.2, "ωB97M-V in C-PCM": 39.6}, "energy_without_thermal_terms_by_ωB97M-V_kJ_per_mol": -5.5, "note": "By ωB97M-V, with the thermal terms, it lies under a neighbouring minimum, and so is no barrier from that side.", "centre": "Si2", "centre's_charge": 1.26, "centre's_neighbours": [{"atoms": "Si2–Si4", "group": "SiH₃, which leaves", "length_ang": 4.029, "bond_order": 0, "charge": -0.09}, {"atoms": "Si2–O1", "group": "OH", "length_ang": 1.622, "bond_order": 0.85, "charge": -0.95, "hydrogen_bonds_accepted": 1, "angle_from_the_leaving_atom": 44}, {"atoms": "Si2–Si3", "group": "SiH₃", "length_ang": 2.355, "bond_order": 0.93, "charge": 0.29, "angle_from_the_leaving_atom": 69}, {"atoms": "Si2–F5", "group": "F", "length_ang": 1.645, "bond_order": 0.58, "charge": -0.6, "hydrogen_bonds_accepted": 0, "angle_from_the_leaving_atom": 118}, {"atoms": "Si2–H10", "group": "H", "length_ang": 1.484, "bond_order": 0.87, "charge": -0.2, "angle_from_the_leaving_atom": 136}], "other_changing_bonds": [{"atoms": "O1–H9", "length_ang": 1.161, "bond_order": 0.46}, {"atoms": "Si4–H9", "length_ang": 1.923, "bond_order": 0.45}]}, {"point": "the products' complex", "molecules": "Si₂H₄OF⁻ + SiH₄ + 3 H₂O", "free_energy_at_25_C_kJ_per_mol": {"ωB97M-V": -63.9, "PBE0-D3(BJ)": -43.0, "r²SCAN-D4": -60.2, "LC-ωPBE-D3(BJ)": -44.9, "CCSD(T)": -59.6, "ωB97M-V in C-PCM": -66.5}, "energy_without_thermal_terms_by_ωB97M-V_kJ_per_mol": -123.0, "centre": "Si2", "centre's_charge": 1.27, "centre's_neighbours": [{"atoms": "Si2–Si4", "group": "SiH₄, which leaves", "length_ang": 4.225, "bond_order": 0, "charge": 0.57}, {"atoms": "Si2–O1", "group": "O", "length_ang": 1.586, "bond_order": 1.0, "charge": -1.07, "hydrogen_bonds_accepted": 2}, {"atoms": "Si2–Si3", "group": "SiH₃", "length_ang": 2.362, "bond_order": 0.9, "charge": 0.27}, {"atoms": "Si2–F5", "group": "F", "length_ang": 1.657, "bond_order": 0.56, "charge": -0.62, "hydrogen_bonds_accepted": 0}, {"atoms": "Si2–H10", "group": "H", "length_ang": 1.493, "bond_order": 0.84, "charge": -0.23}]}], "barrier": {"at_25_C_kJ_per_mol": {"ωB97M-V": 54.7, "PBE0-D3(BJ)": 62.7, "r²SCAN-D4": 56.3, "LC-ωPBE-D3(BJ)": 80.7, "CCSD(T)": 63.8, "ωB97M-V in C-PCM": 46.5}, "range_over_the_methods_kJ_per_mol": 34.2, "that_range_as_percent_of_ωB97M-V's_barrier": 63, "by_ωB97M-V_it_runs": "from the separate reactants to held point 1", "its_parts_by_ωB97M-V_kJ_per_mol": {"energy_in_a_vacuum": -94.3, "the_continuum": 80.8, "zero_point_energy": 8.8, "thermal_enthalpy": -4.1, "minus_T_times_entropy": 63.5}, "the_same_rise_by_the_structures'_B3LYP-D4_kJ_per_mol": 79.6}, "rates": [{"celsius": 25, "barrier_by_ωB97M-V_kJ_per_mol": 54.7, "log10_of_the_rate_per_second_with_1_mol_per_L_of_etchant": {"ωB97M-V": 3.2, "PBE0-D3(BJ)": 1.8, "r²SCAN-D4": 2.9, "LC-ωPBE-D3(BJ)": -1.3, "CCSD(T)": 1.6, "ωB97M-V in C-PCM": 4.6}, "log10_of_the_dilute_rate_constant_from_the_separate_reactants_by_ωB97M-V_L_per_mol_s": 3.2}, {"celsius": 80, "barrier_by_ωB97M-V_kJ_per_mol": 65.9, "log10_of_the_rate_per_second_with_1_mol_per_L_of_etchant": {"ωB97M-V": 3.1, "PBE0-D3(BJ)": 1.9, "r²SCAN-D4": 2.9, "LC-ωPBE-D3(BJ)": -0.7, "CCSD(T)": 1.8, "ωB97M-V in C-PCM": 4.3}}], "net_reaction": {"about": "That bond's reaction with the neutral reagent, between separate molecules in the continuum with no explicit water, each at 1 mol/L but for water, which is pure. Against eight measured equilibria, ωB97M-V's net reactions are 28 kJ/mol (109%) too favourable for the four in which HF replaces a borate's OH, and 6 (47%) off on average for the rest. Against the NBS tables (Wagman et al., J. Phys. Chem. Ref. Data 11, Suppl. 2, 1982), ωB97M-V in SMD hydrates a lone HF 14 kJ/mol (43%) too weakly, and a water 4 kJ/mol (16%) too strongly, which by itself makes the side with HF too high.", "smiles": "F + O[SiH]([SiH3])[SiH3] >> O[SiH](F)[SiH3] + [SiH4]", "free_energy_at_25_C_kJ_per_mol": {"ωB97M-V": -144.6, "PBE0-D3(BJ)": -120.4, "r²SCAN-D4": -137.8, "LC-ωPBE-D3(BJ)": -129.0, "CCSD(T)": -138.5, "ωB97M-V in C-PCM": -146.0}, "energy_without_thermal_terms_by_ωB97M-V_kJ_per_mol": -139.3}, "other_saddles_or_held_points": {"about": "These are the structures' own B3LYP-D4 energies, with no thermal terms, above the reactants' complex. None is on the paths above.", "list": [{"between": ["the products' complex", "intermediate 1"], "is_a_saddle": true, "energy_kJ_per_mol": 68.7, "changing_bonds_ang": ["Si–Si 3.58", "Si–H 2.36"]}]}, "starts_in_the_search": 8806, "doubts": ["Some of these results are doubtful; see the notes after them."], "series": ["Si(SiH₃)–SiH₃, with H or OH on the centre, in which what changes is the number of OH groups on the centre", "SiH(SiH₃)(OH)–SiH₃ with each etchant"], "structures_ang": {"the separate cluster": ["O -0.884 -1.201 -1.616", "Si -0.354 0.138 -0.758", "Si -1.498 0.364 1.288", "Si 1.972 0.069 -0.392", "H -0.777 -2.074 -1.207", "H -0.682 1.289 -1.640", "H -1.045 1.600 1.982", "H -2.969 0.446 1.080", "H -1.213 -0.800 2.169", "H 2.719 -0.046 -1.674", "H 2.406 1.311 0.303", "H 2.326 -1.096 0.463"], "the reactants' complex": ["O 0.031 -1.349 -1.061", "Si 1.363 -0.378 -0.860", "Si 2.818 -1.188 0.807", "Si 0.764 1.850 -0.381", "F -1.691 -1.248 0.753", "O -3.105 0.637 -0.349", "O -1.917 -0.152 -2.779", "O -0.763 -0.270 2.989", "H -0.659 -1.347 -0.311", "H 2.094 -0.399 -2.157", "H 3.232 -2.591 0.528", "H 2.176 -1.154 2.148", "H 4.042 -0.342 0.857", "H 1.991 2.685 -0.269", "H -0.102 2.431 -1.442", "H 0.032 1.936 0.912", "H -2.758 1.481 -0.023", "H -2.406 0.219 -2.010", "H -1.189 -0.642 -2.345", "H -2.578 -0.062 0.130", "H -0.268 0.521 2.732", "H -1.105 -0.638 2.130"], "saddle 1": ["O -1.611 -0.442 0.704", "Si -0.915 1.100 0.526", "Si -2.057 2.688 -0.772", "Si 1.423 1.325 0.540", "F -0.487 0.361 -1.412", "O -0.123 -2.168 2.351", "O 0.644 -1.922 -1.874", "O 1.732 -2.968 0.400", "H -1.577 -0.940 -0.128", "H -1.269 1.530 1.941", "H -3.162 2.043 -1.539", "H -1.166 3.353 -1.764", "H -2.683 3.780 0.033", "H 1.947 1.960 1.786", "H 1.905 2.165 -0.594", "H 2.103 0.004 0.421", "H -0.692 -1.554 1.839", "H 1.371 -2.569 -0.434", "H 0.544 -2.468 1.692", "H 1.295 -1.786 -2.578", "H 0.234 -1.025 -1.715", "H 2.542 -2.466 0.578"], "intermediate 1": ["O -0.210 1.721 -1.091", "Si -0.805 0.210 -0.321", "Si -3.103 0.444 -0.760", "Si -0.112 0.659 1.884", "F -1.304 -1.506 0.421", "O 2.473 1.485 -0.900", "O 3.088 -1.096 0.089", "O 0.948 -2.912 0.532", "H -0.544 2.544 -0.704", "H 0.028 -0.585 -1.256", "H -3.574 -0.562 -1.758", "H -3.922 0.232 0.468", "H -3.482 1.784 -1.300", "H 0.493 2.012 2.067", "H 0.887 -0.328 2.385", "H -1.272 0.588 2.821", "H 1.497 1.640 -1.019", "H 2.848 1.554 -1.790", "H 2.776 -0.233 -0.261", "H 2.289 -1.655 0.205", "H 0.924 -3.552 -0.194", "H 0.078 -2.442 0.484"], "held point 1": ["O 0.232 1.196 -1.464", "Si -0.865 1.751 -0.371", "Si -1.870 0.038 0.892", "Si 1.263 0.748 2.636", "F -2.031 2.372 -1.342", "O 0.754 -2.629 -1.181", "O 2.125 -0.308 -0.456", "O -0.755 -1.031 -2.861", "H 1.013 0.655 -1.118", "H -0.369 2.923 0.384", "H -3.278 -0.134 0.428", "H -1.914 0.375 2.337", "H -1.172 -1.255 0.693", "H 0.771 -0.254 3.677", "H 2.600 1.072 3.305", "H 0.495 1.958 3.157", "H 0.178 -2.138 -1.815", "H 0.167 -2.854 -0.442", "H 1.869 -0.072 0.483", "H 1.709 -1.188 -0.625", "H -0.418 -0.173 -2.522", "H -0.504 -1.052 -3.797"], "intermediate 2": ["O 1.549 -0.101 0.709", "Si 1.954 0.397 -0.792", "Si 1.163 -1.016 -2.496", "Si -0.809 -2.236 0.730", "F 1.256 1.866 -1.057", "O 0.343 1.690 2.463", "O -1.651 2.268 -1.159", "O -2.134 1.163 1.345", "H 0.784 -0.830 0.753", "H 3.405 0.690 -0.831", "H -0.317 -0.961 -2.578", "H 1.601 -2.414 -2.257", "H 1.728 -0.555 -3.794", "H -1.078 -3.125 -0.474", "H -2.206 -1.625 0.840", "H -0.967 -3.283 1.822", "H 0.453 1.371 3.372", "H 0.863 1.064 1.908", "H -0.684 2.212 -1.228", "H -1.849 1.876 -0.275", "H -2.123 0.200 1.193", "H -1.280 1.348 1.806"], "saddle 2": ["O 0.813 -1.398 0.647", "Si 0.103 -0.619 1.880", "Si 0.270 1.725 1.715", "Si 2.367 0.431 -1.282", "F 0.867 -1.010 3.283", "O -0.722 -2.524 -1.301", "O -2.877 0.808 0.219", "O -1.335 0.089 -1.971", "H 1.464 -0.739 -0.052", "H -1.276 -1.127 2.084", "H -0.713 2.368 2.629", "H 1.631 2.159 2.134", "H 0.025 2.209 0.335", "H 3.132 1.636 -0.776", "H 1.410 1.127 -2.239", "H 3.363 -0.123 -2.281", "H -0.169 -2.221 -0.537", "H -1.476 -2.983 -0.902", "H -2.964 -0.008 0.734", "H -2.305 0.560 -0.547", "H -1.152 -0.866 -1.800", "H -0.456 0.506 -1.971"], "the products' complex": ["O -1.250 -0.815 0.411", "Si -1.454 0.190 1.621", "Si -1.266 2.465 1.014", "Si 2.420 0.636 -0.006", "F -2.984 0.070 2.244", "O -1.188 -0.120 -2.120", "O 0.720 -2.175 -2.473", "O 0.609 -2.663 0.295", "H 1.753 0.329 1.281", "H -0.608 -0.120 2.812", "H 0.130 2.806 0.623", "H -2.144 2.782 -0.148", "H -1.649 3.375 2.130", "H 3.217 1.880 0.144", "H 1.409 0.830 -1.069", "H 3.325 -0.481 -0.374", "H -0.120 -1.975 0.396", "H -1.234 -0.341 -1.137", "H -0.700 0.716 -2.162", "H 0.066 -1.441 -2.467", "H 0.190 -3.509 0.510", "H 0.758 -2.439 -1.526"]}, "notes_on_the_results": {"doubts": ["The highest point of the climb is held point 1, and no saddle, so the barrier is only a rough one."]}, "run_times": ["search by a learned potential (OrbMol-v2) plus a model of solvation, 3 runs (10 to 22 atoms): 17 to 1,293 s each on 16 vCPUs (AMD EPYC, Intel Xeon).", "convergence of saddles, with the descents to their ends, by B3LYP-D4 in C-PCM water, in PySCF, 4 runs (22 atoms): 474 to 551 s each on 8 vCPUs (AMD EPYC).", "relaxation of the lowest candidates by B3LYP-D4 in C-PCM water, in PySCF, 4 runs (22 atoms): 238 to 356 s each on 8 vCPUs (AMD EPYC).", "vibrations by B3LYP-D4 in C-PCM water, in PySCF, 7 runs (22 atoms): 275 to 510 s each on 16 vCPUs (AMD EPYC, Intel Xeon).", "relaxation of the lowest candidates by B3LYP-D4 in C-PCM water, in PySCF, 5 runs (2 to 12 atoms): 12 to 149 s each on 4 vCPUs (AMD EPYC, Intel Xeon).", "vibrations by B3LYP-D4 in C-PCM water, in PySCF, 5 runs (2 to 12 atoms): 7 to 205 s each on 4 vCPUs (AMD EPYC, Intel Xeon).", "search by a learned potential (OrbMol-v2) plus a model of solvation, 3 runs (2 to 9 atoms): 11 to 238 s each on 4 vCPUs (AMD EPYC).", "def2-TZVPD single points in PySCF, in four functionals in SMD water, and in ωB97M-V also in C-PCM and a vacuum, 12 runs (2 to 22 atoms): 11 to 474 s each on 4 vCPUs (AMD EPYC, Intel Xeon)."]}